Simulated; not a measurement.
{"formula": "Ba4AgGe", "space_group": "C2/c", "property": "orbital make-up of the electronic states", "method": {"name": "r²SCAN, with Löwdin's projections of the states", "program": "our DFT code", "known_error": "In our tests on 61 crystals, our DFT code and VASP agreed within 0.05 eV on a centre and 1 point on a share nine times in ten, but another choice of orbitals often changes a share by 10 to 60% of itself, and typically moves a centre by 0.1 eV, or by 0.3 for an early metal's d and 0.7 for a metal's p."}, "notes": ["Our DFT code projects the states on free atoms' orbitals, made orthogonal by Löwdin's method, and our own script averages over energy, so counts and shares are approximate."], "caution": "Some of these results are doubtful; see the notes after them.", "values": {"filled_shells": null, "shares_at_the_fermi_level_percent": null}, "structure": {"cell": {"a": 10.791, "b": 15.334, "c": 8.011, "beta": 127.8}, "sites": [["Ba", "8f", 0.1318, 0.191, 0.1009], ["Ba", "8f", 0.1946, 0.452, 0.251], ["Ag", "4e", 0, 0.002, 0.25], ["Ge", "4e", 0, 0.6335, 0.25]], "relaxed_in": "r²SCAN", "starting_structure": "a calculated one from the Alexandria database"}, "ground_state": {"method": "r²SCAN", "program": "our DFT code", "energy_above_hull_meV_per_atom": 70, "magnetic_order": "ferromagnetic", "kind_of_order_is_decided_in_this_method": false}, "notes_on_the_results": {"notes": ["A run for this analysis departs from the ground state's: a moment differs by 0.19 μB. So one of the two isn't converged, or they are in different states. For that reason its figures, which follow, don't count as the crystal's values. Filled states per atom, of the shells that this analysis covers, with their centre, and in brackets their mean energies around the 10% and the 90% mark: Ba 5p, 6.0 electrons at −14.53 eV (−14.84 to −14.28); Ag 4d, 9.9 electrons at −5.03 eV (−5.14 to −4.88); Ge 4s, 1.8 electrons at −7.45 eV (−7.55 to −6.77); Ge 4p, 4.3 electrons at −1.25 eV (−2.13 to −0.55). Energies are from the Fermi level, and states are counted down to −12 eV, or −17 for Ba 5p, Ge 4s and Ge 4p. A shell may have gaps between its marks, and a little weight in a distant band can pull either one far out.", "A run for this analysis departs from the ground state's: a moment differs by 0.19 μB. So one of the two isn't converged, or they are in different states. For that reason its figures, which follow, don't count as the crystal's values. States at the Fermi level, per eV and per atom of each element: Ba 5d 0.729, Ag 4d 0.021, Ge 4s 0.017 and Ge 4p 0.344. So the states there are 71% Ba 5d, 1% Ag 4d, 8% Ge 4p and 20% in other orbitals. The d shell of Ba is wide enough to take in part of its neighbours' states, so its share can be too high. All the states, of both spins, per eV and atom: 0.686 at the Fermi level. Below it they average 0.737 over 0.3 eV and 0.742 over 1.5 eV, and above it 0.929 and 1.278. Within 1.5 eV of the Fermi level, and averaged over about 0.1 eV, that density is highest (1.71) at +0.70 eV. It is lowest (0.11) at −0.75 eV.", "The remaining notes are on the crystal's structure and ground state.", "DFT often gives a metal weak moments that the real one lacks, so this one's may not be real."]}, "run_times": {"this_property": ["Our DFT code, r²SCAN single point with density of states, 8 runs (12 atoms, 10×10×10 k-mesh for the density of states, spin-polarised): from 2.9 min (5×5×5 k-mesh) to 17 min (8×8×8 k-mesh) on 16 vCPUs, summing to 69 min.", "Of these, the runs added for the analysis of the shells (methods run: r²SCAN) used 9.2 vCPU-hours.", "Of these, the runs added for the analysis of the Fermi level (methods run: r²SCAN) used 9.2 vCPU-hours.", "A calculation may also rest on runs that weren't added for it."]}}